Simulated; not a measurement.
{"formula": "SrTiO3", "space_group": "Pm-3m", "property": "the electronic and static permittivities, Born charges and optical vibrations at Γ", "method": {"name": "the dielectric response, starting from the crystal as relaxed in r²SCANh", "program": "our DFT code", "run_in": "r²SCANh", "as_run": ["Our DFT code calculated the response to a field and the vibrations at Γ by perturbation theory in r²SCANh, for the relaxed crystal."], "by_quantity": ["birefringence: r²SCANh, of the electrons alone, at long wavelengths; in size", "refractive index: r²SCANh, of the electrons alone, at long wavelengths"], "in_general": "Perturbation theory gives the electronic permittivity and, except in most magnets, the Born charges. Where it can't take the ground state's functional, another stands in. Harmonic vibrations give the ions' part. Against measurements, r²SCAN's electronic permittivity was typically 5% off (HSE06's 2%), at worst 31% high or 66% low, and the top frequency 3%. Across 120 crystals, r²SCAN's static permittivity was typically 4% off below 20, and 21% above. Our DFT code gives the electrons' response and force constants. A repeat uses VASP. Our own scripts take slopes where runs give only forces or Berry phases, impose symmetry and sum rules, find the modes, and apply Gonze and Lee's formulas."}, "notes": ["Our DFT code calculated the response to a field and the vibrations at Γ by perturbation theory in r²SCANh, for the relaxed crystal."], "caution": "Some of these results are doubtful; see the notes after them.", "structure": {"cell": {"a": 3.896}, "sites": [["Sr", "1a", 0, 0, 0], ["Ti", "1b", 0.5, 0.5, 0.5], ["O", "3c", 0, 0.5, 0.5]], "relaxed_in": "r²SCANh", "starting_structure": "a measured one from the Crystallography Open Database"}, "values": {"electronic_permittivity": 5.23, "static_permittivity": null, "refractive_index": 2.288, "birefringence": 0, "lowest_optical_vibration_at_Γ_in_cm⁻¹": -86, "highest_vibration_at_Γ_without_the_longitudinal_shift_in_cm⁻¹": 542, "highest_vibration_at_Γ_with_the_longitudinal_shift_in_cm⁻¹": 787}, "notes_on_the_results": {"notes": ["Electronic permittivity ε∞, with the ions held: 5.23. Well below the gap and above the vibrations, the mean gives a refractive index of 2.288.", "Born charges in e, as means over directions: Sr +2.51, Ti +7.00, O −3.17 (principal values −5.58, −1.96 and −1.96).", "The static permittivity is too unsure to count as a result. A vibration at Γ is imaginary, at 86i cm⁻¹, so in r²SCANh the crystal would distort, unless zero-point motion or heat holds it. The ions' response holds only at a minimum. Moving the atoms along the vibration at 86i cm⁻¹ would lower the space group to P4mm, R3m or Amm2, or further, depending on how its components are combined. From the electrons and the real vibrations alone, the static permittivity would be 7.35.", "Optical vibrations at Γ, without the longitudinal shift, in cm⁻¹: 86i* (×3), 165* (×3), 257 (×3), 542* (×3). Those marked * are infrared-active. The lowest one's kinetic energy is 67% O and 29% Ti, and the highest one's 100% O. With the field that a long polar wave brings, the highest frequency in any direction is 787 cm⁻¹, and that vibration's kinetic energy is 78% O and 20% Ti."], "on_the_method": {"caveats": ["The static permittivity is too unsure to count as a result. A vibration at Γ is imaginary, at 86i cm⁻¹, so in r²SCANh the crystal would distort, unless zero-point motion or heat holds it."]}}, "run_times": {"this_calculation": ["Our DFT code, r²SCANh DFPT Γ-point phonons with their ground state (5 atoms, 256 k-points): 1.8 min on 16 vCPUs (Intel Xeon).", "Our DFT code, r²SCANh single point (5 atoms, 5×5×5 k-mesh): 11 s on 16 vCPUs (Intel Xeon).", "Our DFT code, r²SCANh DFPT permittivity and Born charges with their ground state, 2 runs (5 atoms): 27 s (5×5×5 k-mesh) and 87 s (7×7×7 k-mesh) on 16 vCPUs (Intel Xeon).", "Together these used 62 vCPU-minutes."]}}